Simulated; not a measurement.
{"formula": "UBe13", "space_group": "Fm-3c", "property": "magnetic ground state among collinear orders", "method": {"name": "r²SCAN", "program": "dft", "known_error": "On compounds of Ce, Yb and the actinides in our tests, it told rightly whether a magnet has a net moment or is an antiferromagnet in 29 of 41, and gave moments to 30 of 43 that have no magnetic order."}, "notes": ["The moments are spins alone, and a site's is that within a sphere whose radius is about 0.4 of its atom's shortest bond.", "The values with spin–orbit coupling rest on a further run, with no atom moved and the spins started along c. All the others leave it out.", "A partly filled 5f shell has several states in r²SCAN, and a calculation can end in one that is up to 0.1 eV per atom above the lowest, with another gap and another ranking of the magnetic orders. In our tests, r²SCAN's volumes for metals with moments on uranium ran from 4% too small to 7% too large.", "The moments on uranium are the spins alone, without the orbital moment, which opposes the spin and is usually as large or larger. The real moments on uranium, and their order, may be quite different, and in many such metals they vanish.", "DFT can miss strong correlation in the 5f bands of uranium, so the real states at the Fermi level may be quite different.", "r²SCAN can give a metal moments that are too large, or that the real one lacks, and can choose the wrong order."], "caution": "Some of these results are doubtful; see the notes after them.", "values": {"magnetic_order": "antiferromagnetic", "kind_of_order_is_decided_in_this_method": true, "net_moment_μB_per_formula_unit": 0.0, "site_moments_μB": {"U": [2.24, -2.24]}, "with_spin_orbit": {"sizes_of_spin_moments_μB": {"U": 2.07}}, "without_it_on_the_same_k_points": {"sizes_of_spin_moments_μB": {"U": 2.25}}, "list_of_orders": [{"order": "the ground state's order (spins opposed in all of the U–U pairs at 5.11 Å)", "energy_meV_per_magnetic_atom": -12.9}, {"order": "spins opposed in half of the U–U pairs at 5.11 Å", "energy_meV_per_magnetic_atom": -8.5}, {"order": "spins opposed in 2/3 of the U–U pairs at 5.11 Å", "energy_meV_per_magnetic_atom": -0.2}, {"order": "parallel spins", "energy_meV_per_magnetic_atom": 0}]}, "structure": {"cell": {"a": 10.227}, "sites": [["U", "8a", 0.25, 0.25, 0.25], ["Be", "8b", 0, 0, 0], ["Be", "96i", 0, 0.1146, 0.1763]], "relaxed_in": "r²SCAN", "starting_structure": "a measured one from the Crystallography Open Database"}, "measured": ["Measurements find no magnetic order (quoted by Amon et al., Scientific Reports, 2018)."], "ground_state": {"method": "r²SCAN", "program": "dft", "energy_above_hull_meV_per_atom": 0}, "notes_on_the_results": {"notes": ["By their coarse meshes of k-points, the list's energies can be several meV off.", "Spins are opposed in all of the U–U pairs at 5.11 Å and in none at 7.23 Å. The spins form alternating (111) layers, 3.0 Å apart.", "This is the lowest state found from six collinear starts. The list's distances and energies, per U, are from rougher runs with fewer k-points, on the structure relaxed from parallel spins. With the full k-points, and relaxed only where that promised a gain, this state lies 8.9 meV per U below parallel spins. Relaxing this order promised next to no gain, so its structure is the one to which the parallel start relaxed. The list leaves out further states, from +6.6 up."]}}